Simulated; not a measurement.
{"formula": "Hf2ZrPt4Sb4", "space_group": "I-42m", "property": "point defect", "of": {"defect": "Pt vacancy"}, "method": {"name": "HSE06 supercell at one k-point, with the atoms held where r²SCAN left them after a search in PBEsol, and corrected for its size", "program": "VASP 6.6.1, with our DFT code for the band gap and the permittivities, and pydefect 0.10.1 for the correction"}, "notes": ["Charges from +2 to −4 were calculated, in a supercell of 55 atoms whose images lie 11.8 Å apart. There, at one mean-value k-point, away from Γ, VASP relaxed 15 defect structures with PBEsol, and then, with r²SCAN, the best at each charge that the defect held. A relaxation stops, often at its first step in the second functional, once it is predicted to gain under 4 meV more in the first or 8 meV in the second, and that gain is counted. One that runs out of steps may have up to 50 meV left. The size correction (after Kumagai and Oba) uses a static permittivity of 17.8 to 18.4 by axis.", "This method has missed carriers that trap themselves on low-spin Co in its oxides, so it may miss one on Pt here, and a level near a band edge may in truth be deeper.", "The remaining notes are on the crystal's structure and ground state.", "The gap in r²SCAN is typically 20 to 30% too narrow, by our tests.", "With spin–orbit coupling a gap in r²SCAN is usually too narrow, so it needn't be nearer the real one than the gap without."], "caution": "Some of these results are doubtful; see the notes after them.", "values": {"host_band_gap_eV": 1.47, "stable_charges": null, "transition_levels": [{"charges": "0/-1", "above_valence_band_eV": null, "below_conduction_band_eV": null}]}, "structure": {"cell": {"a": 6.371, "c": 12.482}, "sites": [["Hf", "4d", 0, 0.5, 0.25], ["Zr", "2a", 0, 0, 0], ["Pt", "8i", 0.2358, 0.2358, 0.1321], ["Sb", "4c", 0, 0.5, 0], ["Sb", "4e", 0, 0, 0.2662]], "relaxed_in": "r²SCAN", "starting_structure": "a calculated one from the Open Quantum Materials Database"}, "ground_state": {"method": "r²SCAN", "program": "our DFT code", "energy_above_hull_meV_per_atom": 0, "magnetic_order": "none"}, "notes_on_the_results": {"notes": ["VASP then ran HSE06 on four of the defect's structures and on the perfect cell, with the atoms held. Those are the states that were stable in r²SCAN or might become so, and the hybrid hasn't tested any other charge. The valence-band top is the perfect cell's highest level, moved by r²SCAN's step from its k-point to the true top, and the gap of 1.5 eV is HSE06's by our DFT code. These values leave out spin–orbit coupling, which narrows the ground state's gap by 0.15 eV.", "A carrier is widely spread in the hybrid. In so small a cell its exchange with itself and the size correction then make its level too deep, so that isn't settled.", "As the Fermi level rises through the gap, the defect's charge seems to go from 0 to −1. (0/−1) isn't settled, and came out 1.33 eV above the valence-band top and 0.13 eV below the conduction-band bottom. No positive state was found to be stable in the gap.", "Counting from the valence-band top, the study from r²SCAN's energies, in the same gap, has (0/−1) at 1.31 eV.", "At a charge of 0, its 2 nearest Hf (at first 2.69 Å away) move about 0.15 Å inwards, its nearest Zr (at first 2.69 Å away) moves about 0.2 Å inwards, and its 4 nearest Sb (at first 2.70 to 2.79 Å away) move about 0.05 Å inwards. At a charge of −1, with one unpaired electron and 39% of the atoms' spin on two Hf and one Zr, its 2 nearest Hf (at first 2.69 Å away) move about 0.15 Å inwards, its nearest Zr (at first 2.69 Å away) moves about 0.2 Å inwards, and its 4 nearest Sb (at first 2.70 to 2.79 Å away) move about 0.1 Å inwards.", "At a charge of −1 a carrier has a wide orbital, which in so small a cell gains up to 0.10 eV too much by exchange with itself, so it may be bound that much less."], "on_the_method": {"known_error": "This sort of defect wasn't checked systematically, but donors' levels deeper than 0.1 eV were 0.3 eV from measured ones on average, and anion vacancies' 0.5 eV."}}, "run_times": {"this_property": ["Our DFT code, r²SCAN single point (11 atoms, 36 k-points): 18 s on 4 vCPUs (Intel Xeon).", "Our DFT code, HSE06 single point with band energies (11 atoms, 75 k-points, bands at 5 k-points): 4.5 min on 16 vCPUs (Intel Xeon).", "Our DFT code, r²SCAN single point with band energies (11 atoms, 75 k-points, bands at 4 k-points): 11 s on 4 vCPUs (Intel Xeon).", "Our DFT code, r²SCAN DFPT Γ-point phonons, permittivity and Born charges with their ground state (11 atoms, 75 k-points, further k-points of its own for the field's response): 86 s on 16 vCPUs (AMD EPYC).", "pydefect, finite-size charge corrections, 21 runs: 1 to 4 s each on 4 vCPUs, summing to 40 s.", "Its runs, timed or not, include those on the perfect crystal, and the semilocal search for the defect's structures."]}}